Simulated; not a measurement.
{"formula": "Ac2H2SeS", "space_group": "P-3m1", "property": "Bader charges", "method": {"name": "r²SCAN, with Bader's analysis of the density", "program": "our DFT code", "known_error": "In our tests on over 100 crystals, our DFT code's and VASP's mean charges of an element differed by 0.01 e in the median, and by about 0.3 e at most, in perchlorates, where our DFT code's match a calculation with all the electrons."}, "notes": ["A Bader charge is not an oxidation state: in a salt it's usually smaller, and in an alloy it also counts how the atoms share the space.", "Our own script averages the atoms' charges, and gives any maximum of the density on a bond between two like atoms of a non-metal or metalloid to those atoms.", "The values leave out spin–orbit coupling.", "The remaining notes are on the crystal's structure and ground state.", "The gap in r²SCAN is typically 20 to 30% too narrow, by our tests."], "values": {"mean_charges_e": {"Ac": 2.03, "H": -0.67, "Se": -1.33, "S": -1.39}, "mean_basin_volumes_Å3": {"Ac": 23.6, "H": 9.4, "Se": 32.6, "S": 28.6}}, "structure": {"cell": {"a": 4.267, "c": 8.074}, "sites": [["Ac", "2d", "1/3", "2/3", 0.2589], ["H", "2d", "1/3", "2/3", 0.7398], ["Se", "1a", 0, 0, 0], ["S", "1b", 0, 0, 0.5]], "relaxed_in": "r²SCAN", "starting_structure": "a calculated one from the Alexandria database"}, "ground_state": {"method": "r²SCAN", "program": "our DFT code", "energy_above_hull_meV_per_atom": 1, "magnetic_order": "none"}, "run_times": {"this_property": ["Our DFT code, r²SCAN single point with Bader charges (6 atoms, 375 k-points): 18 s on 4 vCPUs (Intel Xeon)."]}}